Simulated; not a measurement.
{"formula": "Zr2Si2TeS", "space_group": "P4mm", "property": "Bader charges", "method": {"name": "r²SCAN, with Bader's analysis of the density", "program": "our DFT code", "known_error": "In our tests on over 100 crystals, our DFT code's and VASP's mean charges of an element differed by 0.01 e in the median, and by about 0.3 e at most, in perchlorates, where our DFT code's match a calculation with all the electrons."}, "notes": ["Sites are numbered by element in the order of the structure's list, and are given only where an element's atoms differ by 0.05 e or more.", "A Bader charge is not an oxidation state: in a salt it's usually smaller, and in an alloy it also counts how the atoms share the space.", "Our own script averages the atoms' charges, and gives any maximum of the density on a bond between two like atoms of a non-metal or metalloid to those atoms.", "Electrons between the atoms, as in an electride, count as an atom's unless the density has a maximum there.", "The values leave out spin–orbit coupling."], "values": {"mean_charges_e": {"Zr": 1.68, "Si": -0.63, "Te": -0.91, "S": -1.21}, "charges_of_unlike_sites_e": {"Zr1": 1.81, "Zr2": 1.56}, "mean_basin_volumes_Å3": {"Zr": 13.9, "Si": 18.1, "Te": 31.6, "S": 24.0}}, "structure": {"cell": {"a": 3.589, "c": 9.279}, "sites": [["Zr", "1a", 0, 0, 0], ["Zr", "1b", 0.5, 0.5, 0.4658], ["Si", "2c", 0.5, 0, 0.236], ["Te", "1a", 0, 0, 0.6211], ["S", "1b", 0.5, 0.5, 0.907]], "relaxed_in": "r²SCAN", "starting_structure": "a calculated one from the Open Quantum Materials Database"}, "ground_state": {"method": "r²SCAN", "program": "our DFT code", "energy_above_hull_meV_per_atom": 35, "magnetic_order": "none"}, "run_times": {"this_property": ["Our DFT code, r²SCAN single point with Bader charges (6 atoms, 726 k-points): 15 s on 4 vCPUs (AMD EPYC)."]}}